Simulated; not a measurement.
{"formula": "Bi2OS2", "space_group": "P4/nmm", "property": "a calculation that gave no result", "of": {"calculation": "a search for hops in a learned potential", "settings": {"ion": "O", "by": "interstitial"}}, "method": {"name": "a search for hops in a learned potential, for the crystal as relaxed in r²SCAN+rVV10", "program": "UPET 0.3.1, and the DFT code"}, "notes": ["The remaining notes are on the crystal's structure and ground state.", "The ground state's two gaps alone don't show whether spin–orbit coupling has inverted the bands.", "Without spin–orbit coupling, the gap in r²SCAN+rVV10 of a compound of Pb, Bi or Po can be far wider than the real one, as it is in PbTe and Bi₂Te₃.", "With spin–orbit coupling a gap in r²SCAN+rVV10 is usually too narrow, unless the bands are inverted, so it needn't be nearer the real one than the gap without."], "structure": {"origin_choice": 2, "cell": {"a": 3.948, "c": 13.912}, "sites": [["Bi", "2c", 0.25, 0.25, 0.0898], ["Bi", "2c", 0.25, 0.25, 0.6331], ["O", "2a", 0.75, 0.25, 0], ["S", "2c", 0.25, 0.25, 0.3924], ["S", "2c", 0.25, 0.25, 0.813]], "relaxed_in": "r²SCAN+rVV10", "starting_structure": "a calculated one from the Materials Project"}, "ground_state": {"method": "r²SCAN+rVV10", "program": "dft", "energy_above_hull_meV_per_atom": 0, "magnetic_order": "none"}, "notes_on_the_results": {"notes": ["No barrier is given for interstitial O, since the search in the learned potential failed to reach the saddle of a hop that may decide the barrier, and a second search, in PET-OMat, gave no sound path either. So DFT had no sound path to calculate. The search ran in the learned potential PET-MAD, in a supercell of 80 atoms that repeats every 11.2 Å, with the crystal's lattice held. The interstitial and its saddles were then relaxed again in a cell of 320 atoms (21.1 Å), whose energies are given. The potential has no notion of charge. The interstitial can rest in several forms. Form A is at (0.00, 0.75, 0.17), with 1 S at 1.61 Å. Form B, which is 0.08 eV higher, is at (0.10, 0.25, 0.32), with 1 S at 1.65 Å and 2 Bi at 2.42 Å. Form C, which is 0.15 eV higher, is at (0.12, 0.25, 0.46), with 1 S at 1.62 Å. Form D, which is 0.46 eV higher, is at (0.03, 0.03, 0.76), with 1 S at 1.69 Å and 2 Bi at 2.26 to 2.57 Å. Energies are counted from the interstitial's lowest form. The interstitial's lowest hops are one from form C to form C, of 1.04 Å in the ab plane, with its saddle at 0.15 eV; one from form B to form B, of 0.82 Å along ⟨110⟩, at 0.24 eV; one from form B to form B, of 1.16 Å along a, at 0.25 eV; one from form A to form A, of 1.42 Å along ⟨110⟩, at 0.37 eV; one from form B to form C, of 4.32 Å, at 0.45 eV (0.88 in the smaller cell). Of 40 candidate hops, 24 were followed to a saddle. As the potential relaxes them, without DFT, the hops that it followed to a saddle cross the crystal in the ab plane at 0.45 eV, which fails a check and may be far off. That figure doesn't count as a value. As the potential relaxes it, a form of the interstitial has equivalent places 0.7 Å apart, which the search counts as one. No saddle was sought for the step between them, so if the path needs that step, the barrier may be higher. Halfway along, and roughly relaxed by the potential in the smaller cell, one hop whose saddle wasn't reached lies at 0.50 eV. The search broke down there, so that is no result. Its band had its highest image at 1.46 eV when given up, which is no result either. The search was then repeated with PET-OMat as the potential. As the potential relaxes them, without DFT, the hops that it followed to a saddle cross the crystal in the ab plane at 0.70 eV, which fails a check and may be far off. That figure doesn't count as a value. Halfway along, and roughly relaxed by the potential in the smaller cell, one hop whose saddle wasn't reached lies at 1.04 eV. The search broke down there, so that is no result. Its band had its highest image at 6.03 eV when given up, which is no result either. Every barrier, place, length and energy here, but the perfect crystal's, comes from structures that the learned potential relaxed and DFT didn't. Fixed settings of the search for hops, unless a run says otherwise: BFGS relaxes the defect's forms to 0.015 eV/Å or for 150 steps, whichever comes first. A band starts with 5 to 9 images between its ends, and has springs of 1 eV/Å² and the improved tangent. FIRE moves it to 0.3 eV/Å or for 25 steps, and then, with its top image climbing and looser limits for the others, to 0.04 eV/Å or for 80 steps. A band that passes a resting place is split there. A top image that hasn't settled is then moved on its own, by BFGS. A hop is given up if its ends relax to other places, if over 0.12 eV/Å is left on its top image, or if an atom jumps over 2.2 Å between images. In a larger cell BFGS relaxes each form and saddle to 0.01 eV/Å or for 110 steps, with a saddle kept from moving along its band. Any band still running 120 minutes into the search is stopped, and so is any relaxation at 180 minutes. Within one search, any second potential only recalculates the energies, with no atom moved, and its figures aren't given here."]}, "run_times": {"this_calculation": ["The learned potential PET-MAD, relaxations and nudged elastic bands for an interstitial's hops (81 atoms, at least 24 paths, minima and saddles relaxed again with 321 atoms): 2.2 h on 16 vCPUs (AMD EPYC).", "The learned potential PET-OMat, relaxations and nudged elastic bands for an interstitial's hops (81 atoms, at least 22 paths, minima and saddles relaxed again with 321 atoms): 65 min on 16 vCPUs (AMD EPYC).", "Together these used 52 vCPU-hours."]}}